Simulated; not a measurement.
{"formula": "CdSn2As2", "space_group": "R-3m", "property": "relaxed structure and formation energy", "method": {"name": "r²SCAN+rVV10", "program": "dft", "known_error": "On compounds with a large volume per atom in our tests, it missed measured formation enthalpies by 0.06 eV per atom and volumes by 1.7% on average. Its competing phases and elements may have used any of our builds. Put on one zero, their energies agreed within 0.13 meV per atom in nine of ten, but about one magnetic run in fifty ended in another state."}, "notes": ["A learned potential took the relaxation's first steps, and DFT finished it. No distortion of lower symmetry was looked for, except any that an order of spins or orbitals brings, so the crystal may be unstable against one.", "The values with spin–orbit coupling rest on a further run, with no atom moved. All the others leave it out.", "The hull is built from a list of measured and predicted phases of these elements, in the same method. Most of those were relaxed by a learned potential and then loosely by DFT, which in a few left the potential's cell as it was.", "The states at the Fermi level are averaged over about 0.1 eV.", "Our list of phases has no other structure of this formula, so none was compared."], "values": {"formation_energy_eV_per_atom": -0.104, "energy_above_hull_meV_per_atom": 40, "cohesive_energy_eV_per_atom": 2.98, "band_gap_eV": 0.0, "states_at_fermi_level_per_eV_per_atom": 0.26, "unenhanced_sommerfeld_coefficient_mJ_per_K2_per_mol_of_atoms": 0.61, "density_g_per_cm3": 6.85, "volume_Å3_per_atom": 24.24, "magnetic_order": "none", "formation_energy_with_spin_orbit_eV_per_atom": -0.1, "band_gap_with_spin_orbit_eV": 0.0, "states_at_fermi_level_with_spin_orbit_per_eV_per_atom": 0.26, "dimensions_of_bonding": 3, "is_polar": false, "nearest_neighbours_Å": {"Sn–As": 2.75, "Cd–As": 2.89}, "neighbours": {"Cd": "6 As at 2.89 Å [CdAs₆ octahedron]", "Sn": "3 As at 2.75 Å and 3 Sn at 3.23 Å", "As": "3 Sn at 2.75 Å and 3 Cd at 2.89 Å"}, "shortest_distances_of_other_pairs_Å": {"Cd–Sn": 3.94}, "lowest_mixture_of_other_formulas": [{"formula": "CdSnAs2", "space_group": "I-42d", "share_of_atoms": 0.8, "formation_energy_eV_per_atom": -0.181, "structure_is_from": "the Materials Project"}, {"formula": "Sn", "share_of_atoms": 0.2}], "energy_above_that_mixture_meV_per_atom": 40}, "structure": {"cell": {"a": 4.035, "c": 25.78}, "sites": [["Cd", "3a", 0, 0, 0], ["Sn", "6c", 0, 0, 0.2102], ["As", "6c", 0, 0, 0.3999]], "relaxed_in": "r²SCAN+rVV10", "before_relaxation": {"source": "a calculated one from the Alexandria database", "space_group": "R-3m", "cell": {"a": 4.089, "c": 26.237}, "sites": [["Cd", "3a", 0, 0, 0], ["Sn", "6c", 0, 0, 0.2103], ["As", "6c", 0, 0, 0.4002]]}}, "notes_on_the_results": {"notes": ["Through its 6 As, Cd shares edges with 6 Cd and 6 Sn, and corners with 6 Sn. Through its 3 As, Sn shares edges with 3 Cd, and corners with 3 Cd and 6 Sn (Sn–As–Sn 94°).", "The formation energy is relative to hcp Cd, grey Sn and grey As.", "No moments survive from a start with parallel spins.", "Its electrons could fill whole bands, but these overlap the next by at least 1.98 eV."]}, "run_times": {"relaxation_and_ground_state": ["The learned potential PET-MAD, first guess at the structure, which DFT may not use (5 atoms): 11 s on 4 vCPUs (Intel Xeon).", "r²SCAN+rVV10 single point, 3 runs (5 atoms): from 8 s (338 k-points, light settings) to 17 s (338 k-points, spin-polarised, light settings) on 4 vCPUs (AMD EPYC), summing to 36 s.", "r²SCAN+rVV10 relaxation, 2 runs (5 atoms, 6 steps): 8 s (392 k-points) and 11 s (800 k-points) on 16 vCPUs (AMD EPYC).", "r²SCAN+rVV10 single point with band energies (5 atoms, 432 k-points, bands at 213 k-points): 8 s on 16 vCPUs (AMD EPYC).", "r²SCAN+rVV10 single point with density of states (5 atoms, 196 k-points, 1,568-point k-mesh for the density of states): 14 s on 4 vCPUs (AMD EPYC).", "r²SCAN+rVV10+SOC single point with density of states (5 atoms, 196 k-points, 1,568-point k-mesh for the density of states): 12 s on 16 vCPUs (AMD EPYC).", "Together these used 14 vCPU-minutes."]}}